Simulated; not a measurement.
{"formula": "PdSiSe", "space_group": "Pca2_1", "property": "relaxed structure and formation energy", "method": {"name": "r²SCAN", "program": "dft", "known_error": "On compounds other than oxides and halides in our tests, it missed measured formation enthalpies by 0.06 eV per atom and volumes by 1.6% on average. Its competing phases and elements may have used any of our builds. Put on one zero, their energies agreed within 0.13 meV per atom in nine of ten, but about one magnetic run in fifty ended in another state."}, "notes": ["A learned potential took the relaxation's first steps, and DFT finished it. No distortion of lower symmetry was looked for, except any that an order of spins or orbitals brings, so the crystal may be unstable against one.", "The hull is built from a list of measured and predicted phases of these elements, in the same method. Most of those were relaxed by a learned potential and then loosely by DFT, which in a few left the potential's cell as it was.", "In our tests the cohesive energies of 22 transition metals missed by 0.4 eV per atom on average, and a compound carries its elements' errors in proportion.", "Our list of phases has no other structure of this formula, so none was compared."], "caution": "Some of these results are doubtful; see the notes after them.", "values": {"formation_energy_eV_per_atom": -0.468, "energy_above_hull_meV_per_atom": 137, "cohesive_energy_eV_per_atom": 4.23, "band_gap_eV": 0.24, "gap_is_direct": false, "least_direct_gap_eV": 0.69, "density_g_per_cm3": 6.61, "volume_Å3_per_atom": 17.87, "magnetic_order": "none", "dimensions_of_bonding": 3, "is_polar": true, "nearest_neighbours_Å": {"Si–Se": 2.35, "Pd–Si": 2.39}, "neighbours": {"Pd": "3 Si (1 at 2.39, 1 at 2.41 and 1 at 2.42 Å) and 3 Se (1 at 2.58, 1 at 2.60 and 1 at 2.64 Å)", "Si": "1 Se at 2.35 Å and 3 Pd (1 at 2.39, 1 at 2.41 and 1 at 2.42 Å) [1 more Se at 3.39 Å]", "Se": "1 Si at 2.35 Å and 3 Pd (1 at 2.58, 1 at 2.60 and 1 at 2.64 Å) [SeSiPd₃ tetrahedron, angles 98 to 116°]"}, "shortest_distances_of_other_pairs_Å": {"Si–Si": 3.35}, "lowest_mixture_of_other_formulas": [{"formula": "Pd2Si", "space_group": "P-62m", "share_of_atoms": 0.5, "formation_energy_eV_per_atom": -0.683, "structure_is_from": "the Materials Project"}, {"formula": "SiSe2", "space_group": "P2_1/c", "share_of_atoms": 0.5, "formation_energy_eV_per_atom": -0.526, "structure_is_by_analogy": true}], "energy_above_that_mixture_meV_per_atom": 137}, "structure": {"cell": {"a": 5.959, "b": 6.101, "c": 5.897}, "sites": [["Pd", "4a", 0.0182, 0.2305, 0], ["Si", "4a", 0.109, 0.1248, 0.3851], ["Se", "4a", 0.1157, 0.6405, 0.1052]], "relaxed_in": "r²SCAN", "before_relaxation": {"source": "a calculated one from the Alexandria database", "space_group": "Pca2_1", "cell": {"a": 5.997, "b": 6.119, "c": 5.94}, "sites": [["Pd", "4a", 0.0176, 0.2321, 0], ["Si", "4a", 0.1104, 0.1244, 0.3837], ["Se", "4a", 0.1164, 0.6406, 0.1059]]}}, "notes_on_the_results": {"notes": ["With a gap as narrow as this crystal's, r²SCAN can put the wrong valley lowest, as it does in Ge.", "Through its 3 Se, Pd shares corners with 6 Pd (Pd–Se–Pd 114 to 116°). That count leaves out Si.", "The formation energy is relative to fcc Pd (ferromagnetic in r²SCAN, unlike the real metal; the moments lower that metal by about 10 meV per Pd atom), diamond Si and trigonal Se.", "The SiSe₂ in the mixture lies 9 meV per atom below a measured form, which is in space group Ibam (COD 2107125).", "The relaxed crystal is itself among the listed phases, one built by analogy with a form of PtSiSe.", "No moments survive from a start with parallel spins.", "The band gap is indirect, from a point near k = (0.43, 0.4, 0.02) to a point near k = (0.38, 0.5, 0.36). The least direct gap lies at a point near k = (0.38, 0.5, 0.36). Here k is in the reciprocal axes of the conventional cell.", "In r²SCAN, a gap as narrow as this crystal's is often half the real one, or less."]}, "run_times": {"relaxation_and_ground_state": ["The learned potential PET-MAD, first guess at the structure, which DFT may not use (12 atoms): 11 s on 4 vCPUs (AMD EPYC).", "r²SCAN single point, 3 runs (12 atoms): from 20 s (54 k-points, spin-polarised) to 32 s (256 k-points) on 4 vCPUs (AMD EPYC), summing to 76 s.", "r²SCAN relaxation (12 atoms, 96 k-points, 5 steps): 12 s on 16 vCPUs (AMD EPYC).", "r²SCAN single point with band energies (12 atoms, 120 k-points, bands at 140 k-points): 14 s on 16 vCPUs (AMD EPYC).", "r²SCAN single point with band energies, 3 runs (12 atoms, 120 k-points): from 23 s (bands at 27 k-points) to 29 s (bands at 61 k-points) on 4 vCPUs (AMD EPYC), summing to 79 s.", "Together these used 18 vCPU-minutes."]}}